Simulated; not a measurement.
{"formula": "Ti5Ge2Sb", "space_group": "I4/mcm", "property": "electric field gradients and quadrupole couplings", "method": {"name": "r²SCAN", "program": "dft", "known_error": "In our tests on 74 crystals, 83 quadrupole couplings of various elements lay typically 10% from the measured ones, and within 25% four times in five, though small ones can be far off."}, "notes": ["The gradients are for atoms at rest. Vzz is the tensor's principal value of largest size. A coupling is the size of eQVzz/h, for the isotope's tabulated quadrupole moment Q (Stone, IAEA, INDC(NDS)-0833, 2021). A site's number counts its element's sites in the structure's order.", "Spin–orbit coupling is left out, which can move the gradients at and beside Sb. In our tests it moved some heavy elements' by next to nothing, and Bi's in Bi₂Se₃ by over half."], "caution": "Some of these results are doubtful; see the notes after them.", "values": {"sites": {"Ti1": {"Vzz_1e21_V_per_m2": 4.18, "asymmetry": 0.0, "isotope": "49Ti", "quadrupole_coupling_size_MHz": 25.0, "highest_NQR_line_MHz": 5.35}, "Ti2": {"Vzz_1e21_V_per_m2": -1.3, "asymmetry": 0.67, "isotope": "49Ti", "quadrupole_coupling_size_MHz": 7.78, "highest_NQR_line_MHz": 1.59}, "Ge": {"Vzz_1e21_V_per_m2": 8.26, "asymmetry": 0.37, "isotope": "73Ge", "quadrupole_coupling_size_MHz": 39.2, "highest_NQR_line_MHz": 6.45}, "Sb": {"Vzz_1e21_V_per_m2": 6.37, "asymmetry": 0.0, "Vzz_axis": "along c (towards a neighbouring Ti)", "isotope": "121Sb", "quadrupole_coupling_size_MHz": 83.6, "highest_NQR_line_MHz": 25.1}}}, "structure": {"cell": {"a": 6.707, "c": 12.012}, "sites": [["Ti", "4c", 0, 0, 0], ["Ti", "16l", 0.1587, 0.6587, 0.1482], ["Ge", "8h", 0.3603, 0.8603, 0], ["Sb", "4a", 0, 0, 0.25]], "relaxed_in": "r²SCAN", "starting_structure": "a calculated one from the Alexandria database"}, "ground_state": {"method": "r²SCAN", "program": "dft", "energy_above_hull_meV_per_atom": 26, "magnetic_order": "none"}, "notes_on_the_results": {"notes": ["By Löwdin's projections, Sb's p orbital along the axis of Vzz holds 1.27 electrons, and the two across it 1.30 each on average. These counts move charge from anions to cations, so they compare only between sites with like neighbours, and to about 0.03 electron. In our tests an imbalance of under 0.2 electron followed the gradient poorly.", "At Ti1, Ti2 and Ge, a coarser mesh of k-points may change the gradient by up to a quarter, or by 0.04 × 10²¹ V/m² where it is small."]}, "run_times": {"this_property": ["r²SCAN single point with electric field gradients (16 atoms, 800 k-points): 12 s on 16 vCPUs (AMD EPYC).", "r²SCAN single point with electric field gradients (16 atoms, 392 k-points): 31 s on 4 vCPUs (Intel Xeon).", "r²SCAN single point (16 atoms, 392 k-points): 33 s on 4 vCPUs (AMD EPYC).", "Together these used 7.5 vCPU-minutes."]}}